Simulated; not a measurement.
{"formula": "Ba5P9", "space_group": "Fdd2", "property": "surface energy and work function", "of": {"face": "(1 1 1)", "terminations": ["P, with P at 0.29 Å and P at 0.40 Å beneath it as cut", "P, with Ba at 0.28 Å and P at 0.42 Å beneath it as cut"]}, "method": {"name": "r²SCAN+rVV10 on a slab", "program": "dft"}, "notes": ["The slab's two sides differ, so its energy and stress are their means, and any pair of numbers is in the order of the terminations.", "The slab is bare and stoichiometric. A learned potential (PET-OMat) chose its cut and starting positions, from which r²SCAN+rVV10 relaxed it, with its middle held."], "caution": "Some of these results are doubtful; see the notes after them.", "values": {"mean_surface_energy_J_per_m2": null, "work_function_eV": null}, "structure": {"cell": {"a": 15.687, "b": 18.969, "c": 10.256}, "sites": [["Ba", "8a", 0, 0, 0], ["Ba", "16b", 0.0125, 0.1828, 0.7677], ["Ba", "16b", 0.0155, 0.1088, 0.3641], ["P", "8a", 0, 0, 0.6165], ["P", "16b", 0.04, 0.3238, 0.5917], ["P", "16b", 0.0979, 0.1754, 0.0594], ["P", "16b", 0.1058, 0.2394, 0.491], ["P", "16b", 0.1145, 0.0284, 0.73]], "relaxed_in": "r²SCAN+rVV10", "starting_structure": "a measured one from the Crystallography Open Database", "slab": {"atoms": 56, "thickness_A": 15.6, "surface_cell": {"a": 9.37, "b": 10.78, "gamma": 105.1}}}, "ground_state": {"method": "r²SCAN+rVV10", "program": "dft", "energy_above_hull_meV_per_atom": 0, "magnetic_order": "none"}, "notes_on_the_results": {"notes": ["More than 3.5 Å below the face, neighbouring atoms move 1.2 Å against each other as the slab relaxes, so it may no longer be a piece of this crystal. So its figures are unreliable, and none is given as a value.", "The cut breaks 19.5 Ba–P (3.14 to 3.71 Å) and 2.1 P–P (2.19 to 2.21 Å) bonds per nm², besides 3.1 Ba–P (3.80 to 3.85 Å) contacts, for the two new faces together."], "on_the_method": {"known_error": "None applies, since it gives no value."}}, "run_times": {"this_property": ["The learned potential PET-OMat, first guess at the structure, which DFT may not use (28 atoms): 13 s on 4 vCPUs (Intel Xeon).", "The learned potential PET-OMat, screening and relaxations of candidate slabs, 3 runs (at most 112 atoms): from 2.2 min (1 face) to 8.9 min (13 faces) on 16 vCPUs, summing to 16 min.", "r²SCAN+rVV10 relaxation in a fixed cell, 4 runs (56 atoms, 16 k-points, cell with vacuum): from 83 s to 2.5 min (both of those: 7 steps) on 16 vCPUs, summing to 7.3 min.", "r²SCAN+rVV10 single point, 7 runs: from 50 s (28 atoms, 252 k-points) to 2.9 min (56 atoms, 36 k-points, cell with vacuum) on 16 vCPUs, summing to 14 min.", "Together these used 9.9 vCPU-hours.", "These runs were for 4 cuts of its faces together."]}}